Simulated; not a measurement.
{"formula": "Ag8Au2Ga", "space_group": "C2/m", "property": "relaxed structure and formation energy", "method": {"name": "r²SCAN", "program": "dft", "known_error": "On alloys and other crystals with few anions or none in our tests, it missed measured formation enthalpies by 0.05 eV per atom and volumes by 1.5% on average. Its competing phases and elements may have used any of our builds. Put on one zero, their energies agreed within 0.13 meV per atom in nine of ten, but about one magnetic run in fifty ended in another state."}, "notes": ["A learned potential took the relaxation's first steps, and DFT finished it. No distortion of lower symmetry was looked for, except any that an order of spins or orbitals brings, so the crystal may be unstable against one.", "The values with spin–orbit coupling rest on a further run, with no atom moved. All the others leave it out.", "The hull is built from a list of measured and predicted phases of these elements, in the same method. Most of those were relaxed by a learned potential and then loosely by DFT, which in a few left the potential's cell as it was.", "In our tests the cohesive energies of 22 transition metals missed by 0.4 eV per atom on average, and a compound carries its elements' errors in proportion.", "The states at the Fermi level are averaged over about 0.1 eV.", "A label such as Ag1 counts that element's sites, in the structure's order.", "The formation energy is relative to fcc Ag, fcc Au and α-Ga.", "Our list of phases has no other structure of this formula, so none was compared."], "structure": {"cell": {"a": 14.818, "b": 4.095, "c": 6.453, "beta": 104.96}, "sites": [["Ag", "4i", 0.0896, 0, 0.4487], ["Ag", "4i", 0.1806, 0, 0.9095], ["Ag", "4i", 0.3642, 0, 0.8203], ["Ag", "4i", 0.455, 0, 0.2701], ["Au", "4i", 0.2744, 0, 0.3637], ["Ga", "2a", 0, 0, 0]], "relaxed_in": "r²SCAN", "before_relaxation": {"source": "a calculated one from the Alexandria database", "space_group": "C2/m", "cell": {"a": 14.921, "b": 4.194, "c": 6.446, "beta": 104.22}, "sites": [["Ag", "4i", 0.09, 0, 0.4489], ["Ag", "4i", 0.1804, 0, 0.9096], ["Ag", "4i", 0.3637, 0, 0.8193], ["Ag", "4i", 0.4548, 0, 0.2704], ["Au", "4i", 0.2744, 0, 0.3647], ["Ga", "2a", 0, 0, 0]]}}, "values": {"formation_energy_eV_per_atom": -0.03, "energy_above_hull_meV_per_atom": 35, "cohesive_energy_eV_per_atom": 3.0, "band_gap_eV": 0.0, "states_at_fermi_level_per_eV_per_atom": 0.27, "unenhanced_sommerfeld_coefficient_mJ_per_K2_per_mol_of_atoms": 0.64, "density_g_per_cm3": 11.65, "volume_Å3_per_atom": 17.2, "magnetic_order": "none", "formation_energy_with_spin_orbit_eV_per_atom": -0.029, "band_gap_with_spin_orbit_eV": 0.0, "states_at_fermi_level_with_spin_orbit_per_eV_per_atom": 0.28, "dimensions_of_bonding": 3, "is_polar": false, "nearest_neighbours_Å": {"Ag–Ga": 2.86, "Ag–Ag": 2.87, "Ag–Au": 2.89}, "neighbours": {"Ag1": "1 Ga at 2.86 Å, 8 Ag at 2.88 to 2.93 Å and 3 Au (2 at 2.91 and 1 at 2.93 Å) [cuboctahedron]", "Ag2": "8 Ag at 2.88 to 2.93 Å, 1 Ga at 2.88 Å and 3 Au (2 at 2.89 and 1 at 2.90 Å) [cuboctahedron]", "Ag3": "7 Ag (1 at 2.87, 5 at 2.88 and 1 at 2.92 Å), 2 Ga at 2.90 Å and 3 Au (1 at 2.90 and 2 at 2.93 Å) [cuboctahedron]", "Ag4": "9 Ag at 2.87 to 2.92 Å, 2 Ga at 2.88 Å and 1 Au at 2.89 Å [cuboctahedron]", "Au": "10 Ag at 2.89 to 2.93 Å and 2 Au at 2.91 Å [cuboctahedron]", "Ga": "12 Ag (2 at 2.86, 6 at 2.88 and 4 at 2.90 Å) [cuboctahedron]"}, "lowest_mixture_of_other_formulas": [{"formula": "Ag8Au", "space_group": "I4/mmm", "share_of_atoms": 0.573, "formation_energy_eV_per_atom": -0.03, "structure_is_from": "Alexandria"}, {"formula": "Ag3Au", "space_group": "Pm-3m", "share_of_atoms": 0.291, "formation_energy_eV_per_atom": -0.059, "structure_is_from": "the Materials Project"}, {"formula": "AuGa2", "space_group": "Fm-3m", "share_of_atoms": 0.136, "formation_energy_eV_per_atom": -0.225, "structure_is_from": "the Materials Project"}], "energy_above_that_mixture_meV_per_atom": 35}, "notes_on_the_results": {"notes": ["No lower state came from starting with parallel spins."]}, "run_times": {"relaxation_and_ground_state": ["The learned potential PET-MAD, first guess at the structure, which DFT may not use (11 atoms): 11 s on 4 vCPUs (Intel Xeon).", "r²SCAN single point, 2 runs (11 atoms): 18 s (200 k-points, light settings) and 20 s (60 k-points, spin-polarised) on 4 vCPUs (Intel Xeon).", "r²SCAN single point, 3 runs (11 atoms): from 8 s (200 k-points, spin-polarised, light settings) to 16 s (450 k-points) on 16 vCPUs (Intel Xeon), summing to 37 s.", "r²SCAN relaxation, 2 runs (11 atoms): 10 s (450 k-points, 4 steps) and 18 s (200 k-points, 5 steps) on 16 vCPUs.", "r²SCAN single point with band energies (11 atoms, 240 k-points, bands at 366 k-points): 25 s on 16 vCPUs (Intel Xeon).", "r²SCAN single point with density of states (11 atoms, 135 k-points, 1,080-point k-mesh for the density of states): 6 s on 16 vCPUs (AMD EPYC).", "r²SCAN+SOC single point with density of states (11 atoms, 135 k-points, 1,080-point k-mesh for the density of states): 75 s on 16 vCPUs (Intel Xeon).", "Together these used 49 vCPU-minutes."]}}